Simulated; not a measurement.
{"formula": "CsSrAsCl6", "space_group": "P312", "property": "band gap", "method": {"name": "HSE06, without phonons or spin–orbit coupling, but for the values that name the coupling", "program": "dft"}, "notes": ["HSE06's band edges were sought on its k-mesh, at points where the ground state's bands lie at or near their edges, and where its own levels pointed to a narrower gap. So a place that symmetry doesn't fix is usually taken from those bands, and is only rough.", "The change that spin–orbit coupling makes to the gap is from HSE06 made self-consistent with it.", "Coordinates of k are in the reciprocal axes of the conventional cell."], "structure": {"cell": {"a": 7.075, "c": 7.373}, "sites": [["Cs", "1a", 0, 0, 0], ["Sr", "1d", "1/3", "2/3", 0.5], ["As", "1f", "2/3", "1/3", 0.5], ["Cl", "6l", 0.3884, 0.0392, 0.7006]], "relaxed_in": "r²SCAN+rVV10", "starting_structure": "a calculated one from the Alexandria database"}, "values": {"band_gap_eV": 4.53, "gap_type": "indirect", "valence_top_at": "A", "conduction_bottom_at": "near k = (0.33, 0.33, 0.29)", "least_direct_gap_eV": 4.61, "least_direct_gap_at": "near k = (0.33, 0.33, 0.29)", "band_gap_with_spin_orbit_eV": 4.43, "least_direct_gap_with_spin_orbit_eV": 4.51}, "ground_state": {"method": "r²SCAN+rVV10", "program": "dft", "energy_above_hull_meV_per_atom": 118, "band_gap_eV": 3.88, "magnetic_order": "none"}, "notes_on_the_results": {"on_the_method": {"known_error": "In our tests on ten ionic halides to which it gave 4 to 6 eV, HSE06 was 1.1 to 2.6 eV narrower than the measured band gap."}}, "run_times": {"this_property": ["HSE06 single point with band energies (9 atoms, 3×3×3 k-mesh, bands at 5 k-points): 43 s on 16 vCPUs (Intel Xeon).", "r²SCAN+SOC single point with band energies (9 atoms, 3×3×3 k-mesh, with a search for the band edges over many further k-points): 18 s on 16 vCPUs (Intel Xeon).", "HSE06+SOC single point with band energies (9 atoms, 3×3×3 k-mesh, bands at 2 k-points): 1.7 min on 16 vCPUs (Intel Xeon).", "r²SCAN single point, 2 runs (9 atoms): 8 s (48 k-points) and 31 s (150 k-points) on 4 vCPUs (Intel Xeon).", "r²SCAN single point with band energies, 2 runs (9 atoms, 48 k-points): 10 s (bands at 11 k-points) and 33 s (bands at 34 k-points) on 4 vCPUs (Intel Xeon).", "Together these used 49 vCPU-minutes."]}}